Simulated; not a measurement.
{"formula": "BaBi2S4", "space_group": "Cmcm", "property": "effective masses", "method": {"name": "r²SCAN+rVV10 without spin–orbit coupling or phonons, as the bare bands' conductivity masses, averaged over each edge's carriers at 300 K", "program": "The DFT code and BoltzTraP2 26.3.1"}, "notes": ["A carrier's mass is the harmonic mean over directions.", "The distance to the next band is the least at one k-point, among the states within 0.1 eV of the edge.", "Spin–orbit coupling on its heavy atoms can change the masses markedly.", "Coordinates of k are in the reciprocal axes of the conventional cell.", "The remaining notes are on the crystal's structure and ground state.", "The ground state's two gaps alone don't show whether spin–orbit coupling has inverted the bands.", "Without spin–orbit coupling, the gap in r²SCAN+rVV10 of a compound of Pb, Bi or Po can be far wider than the real one, as it is in PbTe and Bi₂Te₃.", "With spin–orbit coupling a gap in r²SCAN+rVV10 is usually too narrow, unless the bands are inverted, so it needn't be nearer the real one than the gap without."], "caution": "Some of these results are doubtful; see the notes after them.", "structure": {"cell": {"a": 4.101, "b": 13.447, "c": 13.808}, "sites": [["Ba", "4c", 0, 0.112, 0.25], ["Bi", "8f", 0, 0.3659, 0.0696], ["S", "4a", 0, 0, 0], ["S", "4c", 0, 0.4428, 0.25], ["S", "8f", 0, 0.2674, 0.6142]], "relaxed_in": "r²SCAN+rVV10", "starting_structure": "a calculated one from the Alexandria database"}, "values": {"electron_mass_mₑ": 0.31, "electron_masses_by_direction_mₑ": {"along a": 0.16, "along b": 0.39, "along c": 1.0}, "electron_density_of_states_mass_mₑ": 0.37, "effective_density_of_conduction_states_at_300_K_per_cm3": 5.7e+18, "conduction_bottom_at": "zone-boundary point k = (0, 1, 0)", "distance_to_the_next_conduction_band_eV": 0.11, "hole_mass_mₑ": 0.88, "hole_masses_by_direction_mₑ": {"along c": 0.62, "along a": 0.77, "along b": 1.9}, "hole_density_of_states_mass_mₑ": 1.3, "effective_density_of_valence_states_at_300_K_per_cm3": 3.7e+19, "valence_top_at": "zone-boundary point k = (0, 1, 0)", "distance_to_the_next_valence_band_eV": 0.11}, "ground_state": {"method": "r²SCAN+rVV10", "program": "dft", "energy_above_hull_meV_per_atom": 32, "magnetic_order": "none"}, "notes_on_the_results": {"notes": ["The remaining notes are on the crystal's structure and ground state.", "The crystal lies 32 meV per atom above another structure of this formula, one from the Materials Project in space group P-6."], "on_the_method": {"known_error": "Spin–orbit coupling takes much of this crystal's gap, so these masses can be far off, which our tests don't cover."}}, "run_times": {"this_property": ["r²SCAN+rVV10 single point with band energies, 6 runs (14 atoms, 24 k-points): from 8 s (bands at 40 k-points) to 20 s (bands at 320 k-points) on 16 vCPUs (AMD EPYC), summing to 88 s.", "BoltzTraP2, band interpolation and Boltzmann transport (14 atoms, 5 bands, 641 irreducible k-points): 16 s on 4 vCPUs (Intel Xeon).", "Together these used 25 vCPU-minutes."]}}